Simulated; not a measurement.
{"formula": "Yb6TeO12", "space_group": "R-3", "property": "magnetic ground state among collinear orders", "method": {"name": "r²SCAN", "program": "dft", "known_error": "On compounds of Ce, Yb and the actinides in our tests, it told rightly whether a magnet has a net moment or is an antiferromagnet in 29 of 41, and gave moments to 30 of 43 that have no magnetic order. Its competing phases and elements may have used any of our builds. Put on one zero, their energies agreed within 0.13 meV per atom in nine of ten, but about one magnetic run in fifty ended in another state."}, "notes": ["The moments are spins alone, and a site's is that within a sphere whose radius is about 0.4 of its atom's shortest bond.", "A label such as O1 counts that element's sites, in the structure's order.", "The values with spin–orbit coupling rest on a further run, with no atom moved and the spins started along c. All the others leave it out.", "r²SCAN binds trivalent Yb too weakly, by about 0.6 eV for each Yb atom beyond its usual error, and divalent YbCl₂ by 0.4, in our tests against measurement. It also puts Yb's filled 4f levels too high, which narrows the gap of a compound of divalent Yb or closes it.", "Beside the open 4f shell of trivalent Ce, Eu or Yb, the gap in r²SCAN usually opens at the 4f levels, and was 4 to 8 times too narrow in our tests on five oxides.", "With spin–orbit coupling a gap in r²SCAN is usually too narrow, so it needn't be nearer the real one than the gap without."], "caution": "Some of these results are doubtful; see the notes after them.", "structure": {"cell": {"a": 9.625, "c": 9.191}, "sites": [["Yb", "18f", 0.0419, 0.2537, 0.6452], ["Te", "3a", 0, 0, 0], ["O", "18f", 0.0314, 0.2234, 0.4003], ["O", "18f", 0.0418, 0.188, 0.8882]], "relaxed_in": "r²SCAN", "starting_structure": "a guess, made by putting other elements into another crystal's structure, and relaxing or resizing it with learned potentials"}, "values": {"magnetic_order": "antiferromagnetic", "kind_of_order_is_decided_in_this_method": false, "net_moment_μB_per_formula_unit": 0.0, "site_moments_μB": {"Yb": [0.91, -0.91], "O1": [0.06, -0.06, 0.02, -0.02]}, "with_spin_orbit": {"sizes_of_spin_moments_μB": {"Yb": 0.84}}, "without_it_on_the_same_k_points": {"sizes_of_spin_moments_μB": {"Yb": 0.91}}, "list_of_orders": [{"order": "the ground state's order (spins opposed in 1/3 of the Yb–Yb pairs at 3.51 Å and 1/6 at 3.55 Å)", "energy_meV_per_magnetic_atom": -1.1}, {"order": "spins opposed in 2/9 of the Yb–Yb pairs at 3.51 Å and half at 3.55 Å", "energy_meV_per_magnetic_atom": -0.9}, {"order": "spins opposed in 4/9 of the Yb–Yb pairs at 3.51 Å and half at 3.55 Å", "energy_meV_per_magnetic_atom": -0.5}, {"order": "spins opposed in 4/9 of the Yb–Yb pairs at 3.51 Å and 2/3 at 3.55 Å", "energy_meV_per_magnetic_atom": -0.2}, {"order": "parallel spins", "energy_meV_per_magnetic_atom": 0}, {"order": "spins opposed in all of the Yb–Yb pairs at 3.51 Å and half at 3.55 Å", "energy_meV_per_magnetic_atom": 2.6}]}, "ground_state": {"method": "r²SCAN", "program": "dft", "energy_above_hull_meV_per_atom": 0}, "notes_on_the_results": {"notes": ["By their coarse meshes of k-points, the list's energies can be several meV off.", "The magnetic order is undecided, since the lowest states are too close to rank with confidence. One of them has a net moment of 2.0 μB per formula unit, and the values are for another. Spins are opposed in 1/3 of the Yb–Yb pairs at 3.51 Å and in 1/6 at 3.55 Å.", "This is the lowest state found from 14 collinear starts. The list's distances and energies, per Yb, are from rougher runs with fewer k-points, on the structure relaxed from parallel spins. With the full k-points, and relaxed only where that promised a gain, this state lies 1.1 meV per Yb below parallel spins. Relaxing this order promised next to no gain, so its structure is the one to which the parallel start relaxed. In the rougher runs, an opposed order at −0.2 meV per Yb has a gap in r²SCAN that is 0.25 eV wider than parallel spins'. The list leaves out further states, from −0.2 up.", "The ground state's band edges weren't searched for again with spin–orbit coupling, so its gap with that may be too wide."]}}